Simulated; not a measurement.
{"formula": "CsGdNiO3", "space_group": "Cmcm", "property": "relaxed structure and formation energy", "method": {"name": "r²SCAN+U (U = 2.4 eV on Ni)", "program": "dft", "known_error": "On oxides and halides with a U in our tests, it missed measured formation enthalpies by 0.03 eV per atom and volumes by 1% on average. Its competing phases and elements may have used any of our builds. Put on one zero, their energies agreed within 0.13 meV per atom in nine of ten, but about one magnetic run in fifty ended in another state."}, "notes": ["A learned potential took the relaxation's first steps, and DFT finished it. No distortion of lower symmetry was looked for, except any that an order of spins or orbitals brings, so the crystal may be unstable against one.", "The hull is built from a list of measured and predicted phases of these elements, in the same method. Most of those were relaxed by a learned potential and then loosely by DFT, which in a few left the potential's cell as it was.", "The energies of the metals with a U, and of O₂, F₂ and Cl₂, each have a shift that is fitted to measured formation enthalpies.", "A label such as O1 counts that element's sites, in the structure's order.", "The formation energy is relative to bcc Cs, ferromagnetic hcp Gd, Ni's fitted energy and O₂'s fitted energy.", "Our list of phases has no other structure of this formula, so none was compared.", "Its gap is called direct or indirect in the zone of the magnetic cell, which is twice as large as the crystal's primitive cell and folds its bands.", "In our tests on oxides, the gap in r²SCAN with a U missed measured ones by 0.5 eV on average, and was about as often too wide as too narrow.", "r²SCAN+U can choose the wrong magnetic order, or give one to a crystal that really has none."], "caution": "Some of these results are doubtful; see the notes after them.", "values": {"formation_energy_eV_per_atom": -2.237, "energy_above_hull_meV_per_atom": 97, "band_gap_eV": 2.38, "gap_is_direct": false, "least_direct_gap_eV": 2.39, "density_g_per_cm3": 5.95, "volume_Å3_per_atom": 18.45, "magnetic_order": "antiferromagnetic", "kind_of_order_is_decided_in_this_method": true, "net_moment_μB_per_formula_unit": 0.0, "dimensions_of_bonding": 3, "is_polar": false, "nearest_neighbours_Å": {"Ni–O": 1.92, "Gd–O": 2.32, "Cs–O": 3.18}, "neighbours": {"Cs": "8 O (2 at 3.18, 2 at 3.24 and 4 at 3.46 Å) and 2 Ni at 3.47 Å [1 more O at 4.03 Å]", "Gd": "6 O (4 at 2.32 and 2 at 2.35 Å) [GdO₆ octahedron, angles 79 to 101°]", "Ni": "4 O (2 at 1.92 and 2 at 2.07 Å) [NiO₄, with angles of 100, 119 and 142°]", "O1": "2 Ni at 2.07 Å (119° apart), 2 Gd at 2.35 Å and 2 Cs at 3.18 Å", "O2": "1 Ni at 1.92 Å, 2 Gd at 2.32 Å and 3 Cs (1 at 3.24 and 2 at 3.46 Å)"}, "shortest_distances_of_other_pairs_Å": {"Gd–Ni": 3.03, "Cs–Cs": 3.57, "Gd–Gd": 3.57, "Ni–Ni": 3.57}, "lowest_mixture_of_other_formulas": [{"formula": "CsGdO2", "space_group": "P6_3/mmc", "share_of_atoms": 0.667, "formation_energy_eV_per_atom": -2.884, "structure_is_from": "the Materials Project"}, {"formula": "NiO", "space_group": "Fm-3m", "share_of_atoms": 0.333, "formation_energy_eV_per_atom": -1.234, "structure_is_from": "the Materials Project"}], "energy_above_that_mixture_meV_per_atom": 97}, "structure": {"cell": {"a": 3.566, "b": 13.34, "c": 9.311}, "sites": [["Cs", "4c", 0, 0.2798, 0.25], ["Gd", "4a", 0, 0, 0], ["Ni", "4c", 0, 0.5568, 0.25], ["O", "4c", 0, 0.9775, 0.25], ["O", "8f", 0, 0.3958, 0.5551]], "relaxed_in": "r²SCAN+U (U = 2.4 eV on Ni)", "before_relaxation": {"source": "a calculated one from the Open Quantum Materials Database", "space_group": "Cmcm", "cell": {"a": 3.615, "b": 13.019, "c": 9.226}, "sites": [["Cs", "4c", 0, 0.2656, 0.25], ["Gd", "4a", 0, 0, 0], ["Ni", "4c", 0, 0.544, 0.25], ["O", "4c", 0, 0.9739, 0.25], ["O", "8f", 0, 0.3963, 0.5608]]}}, "notes_on_the_results": {"notes": ["Through its 6 O, Gd shares edges with 2 Gd and 4 Ni, and corners with 2 Gd (Gd–O–Gd 165°). Through its 4 O, Ni shares edges with 4 Gd, and corners with 2 Ni (Ni–O–Ni 119°). That count leaves out Cs.", "In rougher runs, whose k-points may differ, another magnetic order lies only 2.8 meV per Gd or Ni atom above the one that is given, and has a gap in r²SCAN+U that is about 0.6 eV narrower.", "Occupations of the d shells' natural orbitals, out of 1 for each spin, with U = 2.4 eV on Ni: Ni, majority 1.00, 0.99 × 3, 0.98 and minority 0.99 × 2, 0.98, 0.22, 0.11.", "The electrons with a U may settle in several states, and this is the lowest that a search found in this cell."]}, "run_times": {"relaxation_and_ground_state": ["The learned potential PET-OMat, first guess at the structure, which DFT may not use (12 atoms): 6 s on 4 vCPUs (AMD EPYC).", "r²SCAN+U single point, 19 runs (spin-polarised): from 9 s (12 atoms, 40 k-points, light settings) to 49 s (24 atoms, 12 k-points, light settings) on 4 vCPUs, summing to 6.5 min.", "r²SCAN+U single point, 6 runs (spin-polarised): from 6 s (24 atoms, 30 k-points, light settings) to 58 s (24 atoms, 96 k-points) on 16 vCPUs, summing to 2.1 min.", "r²SCAN+U search for the lowest filling of the orbitals, 2 runs (spin-polarised, light settings): 31 s (12 atoms, 12 k-points) and 44 s (24 atoms, 8 k-points) on 4 vCPUs.", "r²SCAN+U relaxation, 2 runs (spin-polarised, 5 steps): 13 s (12 atoms, 40 k-points) and 14 s (24 atoms, 24 k-points) on 16 vCPUs.", "r²SCAN+U single point with band energies, 3 runs (24 atoms, 96 k-points, spin-polarised): from 54 s (bands at 59 k-points) to 65 s (bands at 104 k-points) on 16 vCPUs, summing to 2.9 min.", "Together these used 2.0 vCPU-hours."]}}